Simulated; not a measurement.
{"formula": "BaMgF4", "space_group": "Cmc2_1", "property": "point defect", "of": {"defect": "Y on Ba's site"}, "method": {"name": "r²SCAN supercell at one k-point, searched from several starting structures in PBEsol, corrected for its size, and set against HSE06's band edges", "program": "VASP 6.6.1, with our DFT code for the band edges and the permittivity, and pydefect 0.10.1 for the correction", "known_error": "Twenty donors' levels were 0.15 eV from measured ones on average, but the seven deeper than 0.1 eV were 0.4 off and the worst 1.4; formation energies were 0.5 eV off for Schottky and Frenkel pairs, nearly all in halides, and a like calculation of neutral oxygen vacancies was 0.8 eV off."}, "notes": ["Charges from +1 to −1 were calculated, in a supercell of 48 atoms whose images lie 9.5 Å apart. There, at one mean-value k-point, away from Γ, VASP relaxed ten defect structures with PBEsol, and then, with r²SCAN, the best at each charge that the defect held. A relaxation stops, often at its first step in the second functional, once it is predicted to gain under 4 meV more in the first or 8 meV in the second, and that gain is counted. One that runs out of steps may have up to 50 meV left. The size correction (after Kumagai and Oba) uses a static permittivity of 8.0 to 15.4 by axis.", "Only the nearest neighbours are listed, so longer bonds may be left out.", "The remaining notes are on the crystal's structure and ground state.", "The gap of a halide in r²SCAN is typically 25 to 35% too narrow, by our tests."], "caution": "Some of these results are doubtful; see the notes after them.", "structure": {"cell": {"a": 4.124, "b": 14.477, "c": 5.819}, "sites": [["Ba", "4a", 0, 0.148, 0], ["Mg", "4a", 0, 0.4141, 0.0366], ["F", "4a", 0, 0.079, 0.5453], ["F", "4a", 0, 0.3039, 0.2337], ["F", "4a", 0, 0.333, 0.772], ["F", "4a", 0, 0.4753, 0.3462]], "relaxed_in": "r²SCAN", "starting_structure": "a measured one from the Crystallography Open Database"}, "values": {"stable_charges": null, "transition_levels": null, "formation_energy_with_fermi_level_at_valence_band_top_eV": null, "formation_energy_with_fermi_level_in_mid_gap_eV": null}, "ground_state": {"method": "r²SCAN", "program": "our DFT code", "energy_above_hull_meV_per_atom": 4, "magnetic_order": "none"}, "notes_on_the_results": {"notes": ["The band edges are HSE06's, by our DFT code, 9.3 eV apart. Aligned by the mean electrostatic potential, HSE06's valence-band top lies 1.07 eV below r²SCAN's, and its conduction-band bottom 0.29 eV above r²SCAN's, whose gap is 7.95 eV with the supercell's settings. Unless it is said below, a deep level stays put while those edges move, so its depth changes by that edge's shift.", "The defect's levels aren't settled, since at a charge of −1 the whole cell rearranged. Started from the same rearrangement, the perfect supercell gains nothing that matters in PBEsol, so the rearrangement is the defect's own, and reaches too far for this cell.", "The study goes on without counting those runs of the defect, so none of the numbers below is settled. That leaves no calculated state at a charge of −1, though one there may be stable. It may lie far lower, so any formation energy below may be far too high, and any charge beyond those that were calculated is a guess. As the Fermi level rises through the gap, the defect's charge goes from +1 to 0. (+1/0) lies 8.24 eV above the valence-band top and 1.07 eV below the conduction-band bottom. A missing state could only deepen the donor level.", "At a charge of +1, it has 7 F at 2.23 to 2.46 Å, where Ba had 9 F at 2.61 to 2.99 Å (of which 2 F are now 3.50 Å away), and lies 0.6 Å off the site. At a charge of 0, with one unpaired electron and 77% of the atoms' spin on one Y, it has 6 F at 2.24 to 2.45 Å, where Ba had 9 F at 2.61 to 2.99 Å (of which 3 F are now 3.29 to 3.73 Å away), and lies 0.5 Å off the site.", "Formation energy, not settled: −1.66 eV with the Fermi level in mid-gap (−6.32 eV at the valence-band top and 1.92 eV at the conduction-band bottom), under the conditions of growth that favour the defect most, with chemical potentials, counted from the elements at 0 K, of −0.91 eV for Y and −0.98 eV for Ba, in equilibrium with elemental Mg, solid BaF₂ from the Materials Project, solid Ba₂Mg₃F₁₀ from the Materials Project and solid Ba₄Y₃F₁₇ from the Materials Project. Where the energy is below zero, the defect would form until it had moved the Fermi level. These energies put the crystal 4 meV per atom above its competing phases of other formulas, which is within the functional's error, so it is taken as level with them, which narrows the chemical potentials' range or fixes them.", "At a charge of 0 the defect can capture a hole from the valence-band top, which frees 8.24 eV. Its luminescence isn't settled, since its levels aren't, so these numbers are only for information. The atoms then move, by 5.4 amu^½ Å in mass-weighted distance, and give 1.64 eV to phonons, so the emission peaks at 6.60 eV. Of that relaxation, 0.80 eV is the correction for the cell's size, mostly for the ions' polarisation beyond it. The motion and its forces are only those within the cell. By the forces that set off that motion, the phonons' mean energy is 40 meV, and so the Huang–Rhys factor is 41. That makes the band 0.60 eV wide at half its height in the cold, and 0.75 eV at 300 K. The two states' parabolas cross 6.6 eV up, which is the classical barrier to capture without light. Any error in HSE06's gap passes into these energies.", "At a charge of −1 at least one starting structure didn't settle, or rearranged the whole cell, and is left out.", "These further numbers aren't settled. A state at a charge of −1 isn't counted, since the whole cell rearranged. If it is counted, then by r²SCAN's own states, at +1, 0 and −1, (0/−1) lies 0.75 eV below the conduction-band bottom."]}, "run_times": {"this_property": ["Our DFT code, r²SCAN single point (12 atoms, 48 k-points): 9 s on 4 vCPUs (AMD EPYC).", "Our DFT code, HSE06 single point with band energies (12 atoms, 36 k-points, bands at 3 k-points): 46 s on 16 vCPUs (AMD EPYC).", "Our DFT code, r²SCAN single point with band energies (12 atoms, 135 k-points, bands at 4 k-points): 18 s on 4 vCPUs (AMD EPYC).", "Our DFT code, r²SCAN DFPT Γ-point phonons, permittivity and Born charges with their ground state (12 atoms, 48 k-points, further k-points of its own for the field's response): 18 s on 16 vCPUs (AMD EPYC).", "pydefect, finite-size charge corrections, 12 runs: 2 to 3 s each on 4 vCPUs (AMD EPYC), summing to 27 s.", "Its runs, timed or not, include those on the perfect crystal, and any on an element, but not those behind its hull of competing phases."]}}